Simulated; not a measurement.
{"series": "Core levels of the products of the adsorption of F2 on H-ended Si", "what_changes": "the face", "about": "These values are gathered from the members' own records, and the series may have further members that aren't given here. A pair of members is compared in the methods that have both. The methods disagree on it if two put it in opposite orders, each by more than any stated margin, and it's otherwise too close to tell if one is within that margin. Signs are counted likewise. A percentage is null where the mean size is within the margin. Agreement between methods doesn't show that they're right.", "quantities": [{"quantity": "F 1s binding energy from the clean face's vacuum level, in eV", "methods_and_checks": ["Plane-wave PAW DFT in VASP 6.6.1, as the difference of total energies with and without a core hole, corrected on a surface for the hole's periodic images. Each functional takes the same structure, which r²SCAN+rVV10 in our DFT code relaxed, mostly from a learned potential's proposal. Each element's binding energies are tied to one measured line, so the functionals' agreement on their size shows little, and it's their changes between members that test them. The runs have a frozen core, and on our test molecules r²SCAN's 2p shifts of Al, Si, P and S were on average 6 to 7% larger than all-electron PySCF's, by up to 0.6 eV, and some metals' were off by as large a share or more. A small shift whose initial- and final-state parts nearly cancel can be off by a larger one. A member with unlike atoms of an element gives the sort that its note names. Unless the quantity names an element, that atom can be of another element from one member to the next, as the one that binds comes first. Outside metals each face has its own zero, its vacuum level, so a change of binding energy between faces includes that of their potentials, and spectra wouldn't show it as it stands. Members can differ in their site and coverage, and their own records have the known errors."], "members": [{"member": "Si(100)-(2×1), with one H on each dimer atom", "note": "1s of F, bonded to Si of the surface", "r²SCAN": 690.72, "HSE06": 690.61, "PBEsol": 690.63}, {"member": "Si(110), with one H on each top Si atom", "note": "1s of F, bonded to Si of the surface", "r²SCAN": 690.59, "HSE06": 690.5, "PBEsol": 690.55}, {"member": "Si(111), with one H on each top Si atom", "note": "1s of F, bonded to Si of the surface", "r²SCAN": 690.23, "HSE06": 690.12, "PBEsol": 690.19}], "agreement": {"margin": 0.1, "all methods": {"on_each_member's_sign": {"agree": 3, "disagree": 0}, "on_each_pair's_order": {"agree": 2, "disagree": 0, "too_close_to_tell": 1}}, "HSE06 against r²SCAN": {"on_each_member's_sign": {"agree": 3, "disagree": 0}, "on_each_pair's_order": {"agree": 3, "disagree": 0}, "mean_difference": -0.103, "mean_absolute_difference_as_percent_of_the_mean_size": 0.0, "mean_absolute_difference_in_changes_between_members_as_percent_of_their_mean_size": 4.1}, "PBEsol against r²SCAN": {"on_each_member's_sign": {"agree": 3, "disagree": 0}, "on_each_pair's_order": {"agree": 2, "disagree": 0, "too_close_to_tell": 1}, "mean_difference": -0.0567, "mean_absolute_difference_as_percent_of_the_mean_size": 0.0, "mean_absolute_difference_in_changes_between_members_as_percent_of_their_mean_size": 10.2}}}, {"quantity": "shift from free F2's F bonded to F, in eV", "methods_and_checks": ["Plane-wave PAW DFT in VASP 6.6.1, as the difference of total energies with and without a core hole, corrected on a surface for the hole's periodic images. Each functional takes the same structure, which r²SCAN+rVV10 in our DFT code relaxed, mostly from a learned potential's proposal. Each element's binding energies are tied to one measured line, so the functionals' agreement on their size shows little, and it's their changes between members that test them. The runs have a frozen core, and on our test molecules r²SCAN's 2p shifts of Al, Si, P and S were on average 6 to 7% larger than all-electron PySCF's, by up to 0.6 eV, and some metals' were off by as large a share or more. A small shift whose initial- and final-state parts nearly cancel can be off by a larger one. A member with unlike atoms of an element gives the sort that its note names. Unless the quantity names an element, that atom can be of another element from one member to the next, as the one that binds comes first. Outside metals each face has its own zero, its vacuum level, so a change of binding energy between faces includes that of their potentials, and spectra wouldn't show it as it stands. Members can differ in their site and coverage, and their own records have the known errors."], "members": [{"member": "Si(100)-(2×1), with one H on each dimer atom", "note": "1s of F, bonded to Si of the surface; counted from free F2's F bonded to F", "r²SCAN": -6.03, "HSE06": -6.12, "PBEsol": -6.22}, {"member": "Si(110), with one H on each top Si atom", "note": "1s of F, bonded to Si of the surface; counted from free F2's F bonded to F", "r²SCAN": -6.16, "HSE06": -6.23, "PBEsol": -6.29}, {"member": "Si(111), with one H on each top Si atom", "note": "1s of F, bonded to Si of the surface; counted from free F2's F bonded to F", "r²SCAN": -6.51, "HSE06": -6.62, "PBEsol": -6.66}], "agreement": {"margin": 0.1, "all methods": {"on_each_member's_sign": {"agree": 3, "disagree": 0}, "on_each_pair's_order": {"agree": 2, "disagree": 0, "too_close_to_tell": 1}}, "HSE06 against r²SCAN": {"on_each_member's_sign": {"agree": 3, "disagree": 0}, "on_each_pair's_order": {"agree": 3, "disagree": 0}, "mean_difference": -0.09, "mean_absolute_difference_as_percent_of_the_mean_size": 1.4, "mean_absolute_difference_in_changes_between_members_as_percent_of_their_mean_size": 8.3}, "PBEsol against r²SCAN": {"on_each_member's_sign": {"agree": 3, "disagree": 0}, "on_each_pair's_order": {"agree": 2, "disagree": 0, "too_close_to_tell": 1}, "mean_difference": -0.157, "mean_absolute_difference_as_percent_of_the_mean_size": 2.5, "mean_absolute_difference_in_changes_between_members_as_percent_of_their_mean_size": 12.5}}}, {"quantity": "shift from the substrate's own line, of a surface atom that the species has changed, in eV", "methods_and_checks": ["Plane-wave PAW DFT in VASP 6.6.1, as the difference of total energies with and without a core hole, corrected on a surface for the hole's periodic images. Each functional takes the same structure, which r²SCAN+rVV10 in our DFT code relaxed, mostly from a learned potential's proposal. Each element's binding energies are tied to one measured line, so the functionals' agreement on their size shows little, and it's their changes between members that test them. The runs have a frozen core, and on our test molecules r²SCAN's 2p shifts of Al, Si, P and S were on average 6 to 7% larger than all-electron PySCF's, by up to 0.6 eV, and some metals' were off by as large a share or more. A small shift whose initial- and final-state parts nearly cancel can be off by a larger one. A member with unlike atoms of an element gives the sort that its note names. Unless the quantity names an element, that atom can be of another element from one member to the next, as the one that binds comes first. Outside metals each face has its own zero, its vacuum level, so a change of binding energy between faces includes that of their potentials, and spectra wouldn't show it as it stands. Members can differ in their site and coverage, and their own records have the known errors."], "members": [{"member": "Si(100)-(2×1), with one H on each dimer atom", "note": "2p3/2 of surface Si bonded to 2 Si, and to 2 F of the species", "r²SCAN": 2.33, "HSE06": 2.33, "PBEsol": 2.08}, {"member": "Si(110), with one H on each top Si atom", "note": "2p3/2 of surface Si bonded to 2 Si, and to 2 F of the species", "r²SCAN": 2.45, "HSE06": 2.46, "PBEsol": 2.23}, {"member": "Si(111), with one H on each top Si atom", "note": "2p3/2 of surface Si bonded to 2 Si, and to 2 F of the species", "r²SCAN": 2.16, "HSE06": 2.16, "PBEsol": 1.93}], "agreement": {"margin": 0.1, "all methods": {"on_each_member's_sign": {"agree": 3, "disagree": 0}, "on_each_pair's_order": {"agree": 3, "disagree": 0}}, "HSE06 against r²SCAN": {"on_each_member's_sign": {"agree": 3, "disagree": 0}, "on_each_pair's_order": {"agree": 3, "disagree": 0}, "mean_difference": 0.00333, "mean_absolute_difference_as_percent_of_the_mean_size": 0.1, "mean_absolute_difference_in_changes_between_members_as_percent_of_their_mean_size": 3.4}, "PBEsol against r²SCAN": {"on_each_member's_sign": {"agree": 3, "disagree": 0}, "on_each_pair's_order": {"agree": 3, "disagree": 0}, "mean_difference": -0.233, "mean_absolute_difference_as_percent_of_the_mean_size": 10.1, "mean_absolute_difference_in_changes_between_members_as_percent_of_their_mean_size": 10.3}}}]}